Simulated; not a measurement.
{"formula": "TaMnB", "space_group": "Pmma", "property": "Bader charges", "method": {"name": "r²SCAN, with Bader's analysis of the density", "program": "our DFT code", "known_error": "In our tests on over 100 crystals, our DFT code's and VASP's mean charges of an element differed by 0.01 e in the median, and by about 0.3 e at most, in perchlorates, where our DFT code's match a calculation with all the electrons."}, "notes": ["Sites are numbered by element in the order of the structure's list, and are given only where an element's atoms differ by 0.05 e or more.", "A Bader charge is not an oxidation state: in a salt it's usually smaller, and in an alloy it also counts how the atoms share the space.", "Our own script averages the atoms' charges, and gives any maximum of the density on a bond between two like atoms of a non-metal or metalloid to those atoms.", "Electrons between the atoms, as in an electride, count as an atom's unless the density has a maximum there.", "The values leave out spin–orbit coupling.", "The remaining notes are on the crystal's structure and ground state.", "r²SCAN can give a metal moments that are too large, or that the real one lacks, and can choose the wrong order."], "caution": "The crystal's structure or ground state is in some doubt; see the notes after the results.", "values": {"mean_charges_e": {"Ta": 1.33, "Mn": -0.11, "B": -1.22}, "charges_of_unlike_sites_e": {"Ta1": 1.38, "Ta2": 1.3, "Mn1": -0.04, "Mn2": -0.14, "B1": -1.09, "B2": -1.29}, "mean_basin_volumes_Å3": {"Ta": 12.2, "Mn": 11.1, "B": 9.7}}, "structure": {"cell": {"a": 10.504, "b": 3.084, "c": 6.098}, "sites": [["Ta", "2e", 0.25, 0, 0.1447], ["Ta", "4i", 0.0475, 0, 0.7579], ["Mn", "2f", 0.25, 0.5, 0.7949], ["Mn", "4j", 0.1263, 0.5, 0.425], ["B", "2e", 0.25, 0, 0.5487], ["B", "4j", 0.0862, 0.5, 0.0501]], "relaxed_in": "r²SCAN", "starting_structure": "a calculated one from the Alexandria database"}, "ground_state": {"method": "r²SCAN", "program": "our DFT code", "energy_above_hull_meV_per_atom": 37, "magnetic_order": "ferromagnetic", "kind_of_order_is_decided_in_this_method": false}, "notes_on_the_results": {"notes": ["The remaining notes are on the crystal's structure and ground state.", "Another structure of this formula, one built by analogy with a form of TaFeB, in space group P-62m, lies 18 meV per atom below the crystal.", "The magnetic order is undecided, since the lowest states are too close to rank with confidence."]}, "run_times": {"this_property": ["Our DFT code, r²SCAN single point with Bader charges (18 atoms, 432 k-points, spin-polarised): 1.8 min on 16 vCPUs (Intel Xeon)."]}}